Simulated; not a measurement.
{"formula": "Hf2VZn", "space_group": "P4/mmm", "property": "magnetic ground state among collinear orders", "method": {"name": "r²SCAN", "program": "dft", "known_error": "On metals of V to Ni other than oxides and halides in our tests, it told rightly whether a magnet has a net moment or is an antiferromagnet in 82 of 96, made strong magnets' net moments 14% too large on average, and gave moments to 13 of 22 that have no magnetic order. Its competing phases and elements may have used any of our builds. Put on one zero, their energies agreed within 0.13 meV per atom in nine of ten, but about one magnetic run in fifty ended in another state."}, "notes": ["The moments are spins alone, and a site's is that within a sphere whose radius is about 0.4 of its atom's shortest bond.", "The values with spin–orbit coupling rest on a further run, with no atom moved and the spins started along c. All the others leave it out.", "Plain r²SCAN's moments in the antiferromagnetic metals that we tested were about right where the measured ones are large, but 1 to 2 μB too high where those are about 2 μB or less. Plain r²SCAN also gives moments, small or large, to many metals that have no magnetic order."], "caution": "Some of these results are doubtful; see the notes after them.", "values": {"magnetic_order": "antiferromagnetic", "kind_of_order_is_decided_in_this_method": true, "net_moment_μB_per_formula_unit": 0.0, "site_moments_μB": {"V": [2.26, -2.26], "Zn": [0.05, -0.05]}, "with_spin_orbit": {"sizes_of_spin_moments_μB": {"V": 2.26}}, "without_it_on_the_same_k_points": {"sizes_of_spin_moments_μB": {"V": 2.28}}, "list_of_orders": [{"order": "the ground state's order (spins opposed in all of the V–V pairs at 3.34 Å and none at 6.54 Å)", "energy_meV_per_magnetic_atom": -59}, {"order": "spins opposed in all of the V–V pairs at 3.34 Å and half at 6.54 Å", "energy_meV_per_magnetic_atom": -53}, {"order": "spins opposed in all of the V–V pairs at 3.34 Å and all at 6.54 Å", "energy_meV_per_magnetic_atom": -51}, {"order": "parallel spins", "energy_meV_per_magnetic_atom": 0}]}, "structure": {"cell": {"a": 3.309, "c": 6.686}, "sites": [["Hf", "2g", 0, 0, 0.2519], ["V", "1c", 0.5, 0.5, 0], ["Zn", "1d", 0.5, 0.5, 0.5]], "relaxed_in": "r²SCAN", "starting_structure": "a calculated one from the Alexandria database"}, "ground_state": {"method": "r²SCAN", "program": "dft", "energy_above_hull_meV_per_atom": 0}, "notes_on_the_results": {"notes": ["By their coarse meshes of k-points, the list's energies can be several meV off.", "Spins are opposed in all of the V–V pairs at 3.31 Å and in none at 4.68 Å. The spins form alternating (110) layers, 2.3 Å apart.", "This is the lowest state found from eight collinear starts. The list's distances and energies, per V, are from rougher runs with fewer k-points, on the structure relaxed from parallel spins. With the two compared states relaxed and with the full k-points, this state lies 93 meV per V below parallel spins. The list leaves out further states, from +2.1 up."]}}